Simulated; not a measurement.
{"formula": "Sc2NbRu5B2", "space_group": "P4/mbm", "property": "Mössbauer parameters", "of": {"nucleus": "99Ru"}, "method": {"name": "r²SCAN", "program": "dft", "known_error": "In our tests its isomer shifts missed 11 measured ones by 0.06 mm/s on average, of a range of 1.9."}, "notes": ["The parameters are for atoms at rest. Velocities are for the γ ray of 89.4 keV. The coupling is eQVzz, for the excited level's tabulated quadrupole moment Q of +231 mb (Stone, IAEA, INDC(NDS)-0833, 2021). A site's number counts its element's sites in the structure's order.", "The isomer shift is against Ru metal, from the density at the nucleus by a straight line that is fitted to the measured shifts of 11 sites. Four of those are complex ions, which we calculated in salts of our own choice. We haven't compared this nucleus's calculated couplings with measured ones.", "Where the asymmetry is near 1, the signs and Vzz's axis say little."], "values": {"sites": {"Ru1": {"isomer_shift_mm_per_s": -0.14, "quadrupole_coupling_mm_per_s": -0.74, "Vzz_1e21_V_per_m2": -9.58, "asymmetry": 0.84, "Vzz_axis": "at right angles to c"}, "Ru2": {"isomer_shift_mm_per_s": -0.13, "quadrupole_coupling_mm_per_s": -0.17, "Vzz_1e21_V_per_m2": -2.15, "asymmetry": 0.72, "Vzz_axis": "at right angles to c"}}, "mean_isomer_shift_mm_per_s": -0.13}, "structure": {"cell": {"a": 9.425, "c": 3.054}, "sites": [["Sc", "4g", 0.1738, 0.6738, 0], ["Nb", "2a", 0, 0, 0], ["Ru", "2c", 0, 0.5, 0.5], ["Ru", "8j", 0.0728, 0.2167, 0.5], ["B", "4g", 0.3787, 0.8787, 0]], "relaxed_in": "r²SCAN", "starting_structure": "a calculated one from the Alexandria database"}, "ground_state": {"method": "r²SCAN", "program": "dft", "energy_above_hull_meV_per_atom": 10, "magnetic_order": "none"}, "notes_on_the_results": {"notes": ["At Ru2, a coarser mesh of k-points changes the quadrupole coupling by 0.03 mm/s.", "By Löwdin's projections, Ru1's d orbitals hold 7.34 electrons, and dxy + dx²−y² − (dxz + dyz)/2 − dz² is +0.21, with z along the axis of Vzz; Ru2's d orbitals hold 7.35 electrons, and dxy + dx²−y² − (dxz + dyz)/2 − dz² is +0.20, with z along the axis of Vzz. These counts move charge from anions to cations, so they compare only between sites with like neighbours, and to about 0.03 electron. A positive imbalance makes Vzz more positive, but uneven p orbitals, which aren't counted, often outweigh it."]}, "run_times": {"this_property": ["r²SCAN single point with electric field gradients, 2 runs (20 atoms): 14 s (324 k-points) and 18 s (700 k-points) on 16 vCPUs.", "r²SCAN single point (20 atoms, 324 k-points): 18 s on 16 vCPUs (AMD EPYC).", "Together these used 13 vCPU-minutes."]}}